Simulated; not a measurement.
{"formula": "MnGa4O8", "space_group": "C2/m", "property": "phonon spectrum", "method": {"name": "harmonic phonons by finite displacements in r²SCAN+U", "program": "The DFT code for the forces and phonopy 4.13 for the interpolation, with our own scripts for the force constants and sums", "known_error": "In our tests of r²SCAN on magnetic insulators, mostly with a U, the highest optical frequency at Γ, without any longitudinal shift, was typically 1% from the measured one and at worst 35% (17 crystals), and the entropy, which lacks the spins' part, up to 22% too low (4)."}, "notes": ["The force constants are from frozen waves at 14 distinct wavevectors, on a superlattice that is at least 11 Å across.", "The LO–TO splitting is from Born charges and ε∞ found by perturbation theory with PBEsol+U, on the crystal as relaxed in PBEsol+U, with a U of 3.9 eV on Mn, so the longitudinal modes and the highest frequency are less sure than the rest.", "The sums over the modes are given whether or not the crystal survives to each temperature, and leave out anharmonicity, thermal expansion and the spins' part.", "An instability between the calculated wavevectors could be missed, as could a weak one to a uniform strain.", "The Debye temperature is that of a Debye spectrum with the same mean frequency, and can lie far from the usual one, which rests on the sound waves.", "The dispersion's lines are in the reciprocal axes of the conventional cell, and run from Γ up to the wave that doubles the primitive cell. A point with * is interpolated, which is least sure for the lowest branches, and can make a real mode imaginary. At ζ = 0 the longitudinal modes have their shift for that direction.", "Wavevectors q are in the reciprocal axes of the conventional cell.", "The remaining notes are on the crystal's structure and ground state.", "In our tests on oxides, the gap in r²SCAN with a U missed measured ones by 0.5 eV on average, and was about as often too wide as too narrow.", "r²SCAN+U can choose the wrong magnetic order, or give one to a crystal that really has none."], "caution": "The crystal's structure or ground state is in some doubt; see the notes after the results.", "values": {"has_imaginary_modes": false, "highest_frequency_cm-1": 813, "optical_frequencies_at_gamma_cm-1": [111, 137, 144, 149, 157, 164, 184, 215, 217, 219, 241, 278, 290, 317, 329, 329, 368, 382, 409, 420, 423, 453, 455, 478, 542, 549, 551, 626, 638, 648, 685, 687, 718, 745, 758, 788], "frequencies_at_zone_boundary_cm-1": {"q = (1, 0, 1/2)": [63, 93, 107, 108, 112, 135, 138, 160, 166, 184, 187, 195, 261, 276, 277, 290, 301, 323, 329, 368, 389, 395, 421, 440, 456, 466, 496, 541, 551, 584, 618, 638, 685, 687, 724, 732, 755, 762, 787], "q = (1, 0, 0)": [74, 95, 105, 106, 115, 117, 135, 151, 196, 200, 201, 205, 240, 254, 279, 282, 314, 324, 328, 370, 390, 404, 420, 446, 456, 466, 494, 536, 555, 582, 613, 648, 685, 687, 715, 727, 734, 775, 807], "q = (0, 0, 1/2)": [75, 76, 77, 88, 138, 139, 148, 154, 166, 177, 199, 206, 241, 245, 274, 286, 319, 328, 370, 371, 393, 415, 420, 432, 446, 456, 481, 536, 557, 613, 629, 649, 685, 687, 714, 724, 733, 778, 812], "q = (1/2, 1/2, 1/2)": [145, 152, 162, 168, 175, 185, 192, 195, 210, 218, 249, 272, 272, 296, 322, 329, 333, 343, 364, 374, 386, 396, 447, 456, 475, 502, 508, 580, 597, 613, 619, 647, 668, 676, 682, 705, 728, 764, 764], "q = (1/2, 1/2, 0)": [145, 151, 160, 162, 177, 183, 191, 196, 204, 221, 248, 272, 274, 295, 317, 325, 344, 352, 364, 376, 383, 390, 449, 457, 483, 488, 512, 572, 595, 620, 622, 642, 672, 673, 680, 717, 718, 761, 769]}, "dispersion_cm-1": {"(ζ, 0, 0)": {"ζ = 0": [0, 0, 0, 111, 137, 144, 149, 159, 164, 184, 215, 217, 235, 241, 278, 299, 317, 329, 329, 368, 386, 410, 420, 423, 453, 455, 484, 542, 551, 626, 631, 648, 685, 687, 718, 731, 745, 768, 788], "ζ = 1/2": [56, 62, 96, 107, 111, 131, 136, 152, 171, 194, 208, 230, 247, 254, 262, 294, 308, 329, 330, 369, 385, 415, 420, 423, 456, 456, 490, 538, 554, 610, 624, 648, 685, 687, 723, 728, 739, 773, 801], "ζ = 1": [74, 95, 105, 106, 115, 117, 135, 151, 196, 200, 201, 205, 240, 254, 279, 282, 314, 324, 328, 370, 390, 404, 420, 446, 456, 466, 494, 536, 555, 582, 613, 648, 685, 687, 715, 727, 734, 775, 807]}, "(0, ζ, 0)": {"ζ = 0": [0, 0, 0, 111, 139, 144, 149, 157, 164, 184, 215, 217, 219, 241, 278, 290, 317, 329, 345, 368, 382, 409, 423, 453, 455, 478, 508, 542, 549, 603, 626, 638, 648, 685, 718, 745, 747, 758, 788], "ζ = 1/2": [146, 149, 156, 166, 179, 186, 191, 196, 204, 219, 249, 277, 277, 295, 317, 320, 343, 344, 367, 374, 383, 395, 449, 457, 483, 489, 510, 579, 598, 618, 619, 645, 668, 676, 681, 704, 729, 762, 767], "ζ = 1": [74, 95, 105, 106, 115, 117, 135, 151, 196, 200, 201, 205, 240, 254, 279, 282, 314, 324, 328, 370, 390, 404, 420, 446, 456, 466, 494, 536, 555, 582, 613, 648, 685, 687, 715, 727, 734, 775, 807]}, "(0, 0, ζ)": {"ζ = 0": [0, 0, 0, 111, 137, 144, 149, 158, 164, 184, 215, 217, 229, 241, 278, 294, 329, 329, 356, 368, 384, 420, 423, 423, 453, 455, 480, 542, 551, 619, 626, 648, 685, 687, 705, 719, 745, 786, 788], "ζ = 1/4*": [38, 40, 80, 102, 122, 138, 154, 154, 162, 193, 199, 219, 234, 248, 263, 303, 315, 329, 369, 370, 386, 414, 420, 432, 449, 455, 480, 538, 554, 617, 627, 649, 685, 687, 709, 720, 740, 780, 803], "ζ = 1/2": [75, 76, 77, 88, 138, 139, 148, 154, 166, 177, 199, 206, 241, 245, 274, 286, 319, 328, 370, 371, 393, 415, 420, 432, 446, 456, 481, 536, 557, 613, 629, 649, 685, 687, 714, 724, 733, 778, 812]}}, "density_of_states": {"bin_width_cm-1": 50, "percent_of_modes": [0, 2, 7, 12, 9, 8, 7, 8, 7, 6, 2, 5, 7, 6, 6, 5, 0]}, "mean_frequency_cm-1": 404, "mean_frequency_by_element_cm-1": {"Mn": 342, "Ga": 246, "O": 491}, "debye_temperature_of_the_mean_frequency_K": 775, "widest_gap_cm-1": 0, "zero_point_energy_meV_per_atom": 75.1, "vibrational_free_energy_meV_per_atom": {"50 K": 75, "100 K": 74, "200 K": 67, "298 K": 54, "600 K": -22, "1000 K": -177}, "vibrational_entropy_J_per_K_mol_atoms": {"50 K": 0.6, "100 K": 3.2, "200 K": 10.0, "298 K": 16.4, "600 K": 30.8, "1000 K": 42.9}, "isochoric_heat_capacity_J_per_K_mol_atoms": {"50 K": 1.8, "100 K": 6.3, "200 K": 13.7, "298 K": 18.0, "600 K": 22.7, "1000 K": 24.1}, "isochoric_specific_heat_at_298_K_J_per_g_K": 0.506, "mean_on_site_force_constant_N_per_m": {"Mn": 451, "Ga": 328, "O": 263}, "rms_displacement_along_one_axis_at_298_K_Å": {"Mn": 0.056, "Ga": 0.062, "O": 0.074}, "rms_displacement_along_one_axis_at_0_K_Å": {"Mn": 0.034, "Ga": 0.036, "O": 0.053}, "rms_displacement_by_axis_at_298_K_Å": {"Mn": {"a": 0.064, "b": 0.052, "c": 0.054}, "Ga": {"a": 0.065, "b": 0.057, "c": 0.064}, "O": {"a": 0.078, "b": 0.065, "c": 0.078}}}, "structure": {"cell": {"a": 12.173, "b": 3, "c": 9.39, "beta": 124.56}, "sites": [["Mn", "2a", 0, 0, 0], ["Ga", "4i", 0.2415, 0, 0.6395], ["Ga", "4i", 0.4647, 0, 0.2835], ["O", "4i", 0.1104, 0, 0.6968], ["O", "4i", 0.1601, 0, 0.2186], ["O", "4i", 0.3543, 0, 0.5368], ["O", "4i", 0.4398, 0, 0.07]], "relaxed_in": "r²SCAN+U (U = 1.7 eV on Mn)", "starting_structure": "a calculated one, made by putting other elements into a structure from the Materials Project or the Crystallography Open Database and relaxing it with the learned potential PET-OMat"}, "ground_state": {"method": "r²SCAN+U", "program": "dft", "energy_above_hull_meV_per_atom": 4, "magnetic_order": "ferromagnetic", "kind_of_order_is_decided_in_this_method": false}, "notes_on_the_results": {"notes": ["The optical frequencies at Γ are without the shift of the longitudinal modes, which takes none above the highest.", "The zone's boundary is listed only where a wave doubles the cell. The softest mode there has 65% of its kinetic energy on Ga, 22% on O and 13% on Mn.", "The spectrum has no gap wider than 6 cm⁻¹.", "The forces are those of its calculated ferromagnetic order at 0 K.", "The remaining notes are on the crystal's structure and ground state.", "The magnetic order is undecided, since the lowest states are too close to rank with confidence."]}, "run_times": {"this_property": ["r²SCAN+U single point, 239 runs (spin-polarised): from 11 s (13 atoms, 192 k-points) to 1.8 min (52 atoms, 48 k-points) on 16 vCPUs, summing to 3.6 h.", "PBEsol+U single point, 2 runs (13 atoms, spin-polarised): 9 s (81 k-points) and 19 s (240 k-points) on 4 vCPUs (AMD EPYC).", "PBEsol+U relaxation (13 atoms, 81 k-points, spin-polarised, 5 steps): 9 s on 16 vCPUs (AMD EPYC).", "PBEsol+U single point with band energies, 3 runs (13 atoms, 240 k-points, spin-polarised): from 11 s (bands at 132 k-points) to 11 s (bands at 15 k-points) on 16 vCPUs (AMD EPYC), summing to 33 s.", "PBEsol+U DFPT permittivity and Born charges with their ground state (13 atoms, 108 k-points, further k-points of its own for the field's response, spin-polarised): 30 s on 16 vCPUs (AMD EPYC).", "phonopy, phonon spectrum and thermal properties from given force constants (13 atoms): 24 s on 4 vCPUs (Intel Xeon).", "phonopy, phonon density of states from given force constants (13 atoms): 10 s on 4 vCPUs (Intel Xeon).", "phonopy, phonon dispersion from given force constants (13 atoms): 2 s on 4 vCPUs (Intel Xeon).", "Together these used 59 vCPU-hours."]}}